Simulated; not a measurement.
{"formula": "Li2MgZnAs2", "space_group": "P-4m2", "property": "band gap", "method": {"name": "HSE06, without phonons or spin–orbit coupling, but for the values that name the coupling", "program": "dft", "known_error": "In our tests on 150 semiconductors to which it gave 1 to 4 eV, HSE06 missed the measured gap by 0.3 eV on average, and was up to about 1 eV too narrow in ionic ones."}, "notes": ["In our tests on 16 gaps under 4 eV, HSE06 with the coupling was 0.2 eV narrower than measured on average, and it can be 1 eV narrower in an ionic crystal."], "structure": {"cell": {"a": 4.269, "c": 6.041}, "sites": [["Li", "1a", 0, 0, 0], ["Li", "1c", 0.5, 0.5, 0.5], ["Mg", "1b", 0.5, 0.5, 0], ["Zn", "1d", 0, 0, 0.5], ["As", "2g", 0, 0.5, 0.2587]], "relaxed_in": "r²SCAN", "starting_structure": "a calculated one, made by putting other elements into a structure from the Materials Project or the Crystallography Open Database and relaxing it with the learned potential PET-OMat"}, "values": {"band_gap_eV": 1.8, "gap_type": "direct", "valence_top_at": "Γ", "conduction_bottom_at": "Γ", "least_direct_gap_eV": 1.8, "band_gap_with_spin_orbit_eV": 1.72}, "ground_state": {"method": "r²SCAN", "program": "dft", "energy_above_hull_meV_per_atom": 17, "band_gap_eV": 1.58, "magnetic_order": "none"}, "notes_on_the_results": {"notes": ["The gap with spin–orbit coupling is HSE06's, less the 0.08 eV that the coupling takes from the gap in r²SCAN on this structure."]}, "run_times": {"this_property": ["HSE06 single point with band energies (6 atoms, 108 k-points, bands at 1 k-point): 14 s on 16 vCPUs (Intel Xeon).", "r²SCAN+SOC single point with band energies (6 atoms, 96 k-points, with a search for the band edges over many further k-points): 16 s on 16 vCPUs (Intel Xeon).", "Together these used 8.0 vCPU-minutes.", "Of these, the runs added for a study of the band edges with spin–orbit coupling (methods run: r²SCAN+SOC) used 4.3 vCPU-minutes.", "A calculation may also rest on runs that weren't added for it."]}}